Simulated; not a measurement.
{"series": "On chlorides, heavier halides and chlorinated surfaces, a metal atom takes 1 CF₃COO in exchange for the surface's halide", "what_changes": "the surface", "about": "These values are gathered from the members' own records, and the series may have further members that aren't given here. A pair of members is compared in the methods that have both. The methods disagree on it if two put it in opposite orders, each by more than any stated margin, and it's otherwise too close to tell if one is within that margin. Signs are counted likewise. A percentage is null where the mean size is within the margin. Agreement between methods doesn't show that they're right.", "quantities": [{"quantity": "the energy to take up the last ligand from its acid, in eV"}, {"quantity": "the energy for the atom to leave with its ligands, in eV"}, {"quantity": "the energy of the whole removal from this site, in eV"}, {"quantity": "the energy of the whole removal from the bulk crystal, in eV", "methods_and_checks": ["A model of a step in thermal atomic layer etching. Materials and reagents are varied systematically, so this pair needn't be a known or workable etch. Each value is the energy of its equation's right side less the left, so a large positive one is a very unfavourable step. What isn't in square brackets is a gas. Each gas is the one written molecule, though some would condense or form dimers, as those of Al and Ga do strongly. Plane-wave PAW DFT, with no zero-point terms. Learned potentials proposed the structures, r²SCAN+rVV10 converged them, and any other method is a single point on those. RPBE has no dispersion term, so can put a state that dispersion binds, as it does a large adsorbed molecule, far too high. This sort missed our check against the temperatures at which chlorosilanes and TiCl₄ begin to etch fluoride powders, which tests only an order. Over 17 cases, the energy of an atom's whole removal from one flat face in r²SCAN+rVV10 put 28 of 38 like pairs (74%) in the measured order, where the mark was 75% and chance gives 50%. Those cases rest on seven slabs, and no other ligand or sort of surface was tested. With two or more ligands on the atom, one search alone can miss a far lower form. "], "members": [{"member": "AgCl(100)", "note": "[Ag's share of the crystal] + CF₃COOH → Ag(CF₃COO) + HCl. It doesn't depend on the face. Its own record lists a doubt.", "r²SCAN+rVV10": 2.94, "HSE06-D3(BJ)": 2.95, "rev-vdW-DF2": 2.51, "RPBE": 1.55, "ωB97M-V": 2.77}, {"member": "CuCl(110)", "note": "[Cu's share of the crystal] + CF₃COOH → Cu(CF₃COO) + HCl. It doesn't depend on the face. Its own record lists a doubt.", "r²SCAN+rVV10": 3.27, "HSE06-D3(BJ)": 3.21, "rev-vdW-DF2": 2.84, "RPBE": 2.05, "ωB97M-V": 2.89}, {"member": "CuCl₂(001)", "note": "[Cu's share of the crystal] + CF₃COOH → CuCl(CF₃COO) + HCl. It doesn't depend on the face.", "r²SCAN+rVV10": 2.12, "HSE06-D3(BJ)": 2.24, "rev-vdW-DF2": 1.8, "RPBE": 0.84}, {"member": "LaCl₃(10-10)", "note": "[La's share of the crystal] + CF₃COOH → LaCl₂(CF₃COO) + HCl. It doesn't depend on the face.", "r²SCAN+rVV10": 3.24, "HSE06-D3(BJ)": 3.43, "rev-vdW-DF2": 2.92, "RPBE": 1.34, "ωB97M-V": 3.5}, {"member": "MgCl₂(10-14)", "note": "[Mg's share of the crystal] + CF₃COOH → MgCl(CF₃COO) + HCl. It doesn't depend on the face.", "r²SCAN+rVV10": 2.47, "HSE06-D3(BJ)": 2.6, "rev-vdW-DF2": 2.19, "RPBE": 1.38, "ωB97M-V": 2.49}, {"member": "MnCl₂(10-14)", "note": "[Mn's share of the crystal] + CF₃COOH → MnCl(CF₃COO) + HCl. It doesn't depend on the face.", "r²SCAN+rVV10": 2.5, "HSE06-D3(BJ)": 2.64, "rev-vdW-DF2": 2.14, "RPBE": 1.19, "ωB97M-V": 2.63}, {"member": "NiCl₂(10-14)", "note": "[Ni's share of the crystal] + CF₃COOH → NiCl(CF₃COO) + HCl. It doesn't depend on the face.", "r²SCAN+rVV10": 2.87, "HSE06-D3(BJ)": 2.85, "rev-vdW-DF2": 2.48, "RPBE": 1.39, "ωB97M-V": 2.85}, {"member": "α-PdCl₂(110)", "note": "[Pd's share of the crystal] + CF₃COOH → PdCl(CF₃COO) + HCl. It doesn't depend on the face.", "r²SCAN+rVV10": 3.12, "HSE06-D3(BJ)": 3.27, "rev-vdW-DF2": 2.82, "RPBE": 1.73}], "agreement": {"margin": 0.03, "all methods but RPBE": {"on_each_member's_sign": {"agree": 8, "disagree": 0}, "on_each_pair's_order": {"agree": 24, "disagree": 3, "too_close_to_tell": 1}}, "all methods": {"on_each_member's_sign": {"agree": 8, "disagree": 0}, "on_each_pair's_order": {"agree": 19, "disagree": 8, "too_close_to_tell": 1}}, "HSE06-D3(BJ) against r²SCAN+rVV10": {"on_each_member's_sign": {"agree": 8, "disagree": 0}, "on_each_pair's_order": {"agree": 25, "disagree": 1, "too_close_to_tell": 2}, "mean_difference": 0.0825, "mean_absolute_difference_as_percent_of_the_mean_size": 3.6, "mean_absolute_difference_in_changes_between_members_as_percent_of_their_mean_size": 21.7}, "rev-vdW-DF2 against r²SCAN+rVV10": {"on_each_member's_sign": {"agree": 8, "disagree": 0}, "on_each_pair's_order": {"agree": 24, "disagree": 0, "too_close_to_tell": 4}, "mean_difference": -0.354, "mean_absolute_difference_as_percent_of_the_mean_size": 12.6, "mean_absolute_difference_in_changes_between_members_as_percent_of_their_mean_size": 14.1}, "ωB97M-V against r²SCAN+rVV10": {"on_each_member's_sign": {"agree": 6, "disagree": 0}, "on_each_pair's_order": {"agree": 12, "disagree": 1, "too_close_to_tell": 2}, "mean_difference": -0.0267, "mean_absolute_difference_as_percent_of_the_mean_size": 5.7, "mean_absolute_difference_in_changes_between_members_as_percent_of_their_mean_size": 65.8}, "RPBE against r²SCAN+rVV10": {"on_each_member's_sign": {"agree": 8, "disagree": 0}, "on_each_pair's_order": {"agree": 21, "disagree": 4, "too_close_to_tell": 3}, "mean_difference": -1.38, "mean_absolute_difference_as_percent_of_the_mean_size": 49.1, "mean_absolute_difference_in_changes_between_members_as_percent_of_their_mean_size": 53.4}}}]}